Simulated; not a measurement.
{"formula": "SrLa3Co8P8", "space_group": "P4/mmm", "property": "magnetic ground state among collinear orders", "method": {"name": "r²SCAN", "program": "dft", "known_error": "On metals of V to Ni other than oxides and halides in our tests, it told rightly whether a magnet has a net moment or is an antiferromagnet in 82 of 96, made strong magnets' net moments 14% too large on average, and gave moments to 13 of 22 that have no magnetic order. Its competing phases and elements may have used any of our builds. Put on one zero, their energies agreed within 0.13 meV per atom in nine of ten, but about one magnetic run in fifty ended in another state."}, "notes": ["The moments are spins alone, and a site's is that within a sphere whose radius is about 0.4 of its atom's shortest bond.", "A label such as La1 counts that element's sites, in the structure's order.", "The polarisation is averaged over about 0.1 eV.", "Moments that are too large can reverse the polarisation's sign, as they do in iron.", "r²SCAN puts the magnetic metals Cr, Fe and Co too low in energy beside many of their compounds, so one that has been made can seem unstable, most of all where that element is among its competing phases.", "In our tests r²SCAN made most magnetic metals' net moments too large, a few by over half. A weak moment can be several times too large, and even a large one may not be real."], "caution": "Some of these results are doubtful; see the notes after them.", "structure": {"cell": {"a": 3.804, "c": 22.229}, "sites": [["Sr", "1a", 0, 0, 0], ["La", "1b", 0, 0, 0.5], ["La", "2h", 0.5, 0.5, 0.2532], ["Co", "4i", 0, 0.5, 0.1278], ["Co", "4i", 0, 0.5, 0.376], ["P", "2g", 0, 0, 0.1772], ["P", "2g", 0, 0, 0.3261], ["P", "2h", 0.5, 0.5, 0.0783], ["P", "2h", 0.5, 0.5, 0.4257]], "relaxed_in": "r²SCAN", "starting_structure": "a guess, made by putting other elements into another crystal's structure, and relaxing or resizing it with learned potentials"}, "values": {"magnetic_order": "ferromagnetic", "kind_of_order_is_decided_in_this_method": false, "net_moment_μB_per_formula_unit": 5.29, "magnetisation_T": 0.19, "site_moments_μB": {"La1": -0.04, "La2": 0.05, "Co1": 0.65, "Co2": 0.69}, "spin_polarisation_at_fermi_level_percent": 17, "list_of_orders": [{"order": "parallel spins", "energy_meV_per_magnetic_atom": 0}, {"order": "spins opposed in none of the Co1–Co1 pairs at 2.69 Å, none of the Co2–Co2 pairs at 5.51 Å, none of the Co1–Co2 pairs at 5.52 Å and all of the Co1–Co1 pairs at 5.68 Å", "energy_meV_per_magnetic_atom": 1.0}, {"order": "spins opposed in none of the Co1–Co1 pairs at 2.69 Å, none of the Co2–Co2 pairs at 5.51 Å, half of the Co1–Co2 pairs at 5.52 Å and all of the Co1–Co1 pairs at 5.68 Å", "energy_meV_per_magnetic_atom": 1.8}, {"order": "spins opposed in all of the Co1–Co1 pairs at 2.69 Å, all of the Co2–Co2 pairs at 5.51 Å, none of the Co1–Co2 pairs at 5.52 Å and all of the Co1–Co1 pairs at 5.68 Å (0.2 μB on Co)", "energy_meV_per_magnetic_atom": 105}]}, "ground_state": {"method": "r²SCAN", "program": "dft", "energy_above_hull_meV_per_atom": 2}, "notes_on_the_results": {"notes": ["By their coarse meshes of k-points, the list's energies can be several meV off.", "The magnetic order is undecided, since the lowest states are too close to rank with confidence. One of them has opposed spins and no net moment, and the values are for another.", "This is the lowest state found from 60 collinear starts. The list's distances and energies, per Co, are from rougher runs with fewer k-points, on the structure relaxed from parallel spins. With the full k-points, and relaxed only where that promised a gain, the best other state lies 0.1 meV per Co higher. The list leaves out further states, from +2.0 up."]}}